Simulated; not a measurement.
{"formula": "Y4Bi3Se", "space_group": "Cmmm", "property": "electric field gradients and quadrupole couplings", "method": {"name": "r²SCAN+rVV10", "program": "dft", "known_error": "In our tests on 74 crystals, 83 quadrupole couplings of various elements lay typically 10% from the measured ones, and within 25% four times in five, though small ones can be far off."}, "notes": ["The gradients are for atoms at rest. Vzz is the tensor's principal value of largest size. A coupling is the size of eQVzz/h, for the isotope's tabulated quadrupole moment Q (Stone, IAEA, INDC(NDS)-0833, 2021, and for Bi arXiv:2503.19488). A site's number counts its element's sites in the structure's order. The gradients are calculated with harder PAW data than usual, which can change the gradients at elements other than Bi by about a tenth.", "Spin–orbit coupling is left out, which can move the gradients at and beside Bi. In our tests it moved some heavy elements' by next to nothing, and Bi's in Bi₂Se₃ by over half."], "caution": "Some of these results are doubtful; see the notes after them.", "structure": {"cell": {"a": 8.715, "b": 12.333, "c": 4.363}, "sites": [["Y", "4g", 0.2426, 0, 0], ["Y", "4j", 0, 0.2456, 0.5], ["Bi", "2c", 0.5, 0, 0.5], ["Bi", "4e", 0.25, 0.25, 0], ["Se", "2d", 0, 0, 0.5]], "relaxed_in": "r²SCAN+rVV10", "starting_structure": "a calculated one from the Alexandria database"}, "values": {"sites": {"Y1": {"Vzz_1e21_V_per_m2": -3.15, "asymmetry": 0.11}, "Y2": {"Vzz_1e21_V_per_m2": 3.16, "asymmetry": 0.04}, "Bi1": {"Vzz_1e21_V_per_m2": 2.61, "asymmetry": 0.31, "Vzz_axis": "along a", "isotope": "209Bi", "quadrupole_coupling_size_MHz": 26.6, "highest_NQR_line_MHz": 4.4}, "Bi2": {"Vzz_1e21_V_per_m2": 5.11, "asymmetry": 0.55, "Vzz_axis": "at 37° to its shortest bond (to Y)", "isotope": "209Bi", "quadrupole_coupling_size_MHz": 52.1, "highest_NQR_line_MHz": 8.47}, "Se": {"Vzz_1e21_V_per_m2": 2.37, "asymmetry": 0.11}}}, "ground_state": {"method": "r²SCAN+rVV10", "program": "dft", "energy_above_hull_meV_per_atom": 19, "magnetic_order": "none"}, "notes_on_the_results": {"notes": ["By Löwdin's projections, Bi1's p orbital along the axis of Vzz holds 1.33 electrons, and the two across it 1.32 each on average; Bi2's p orbital along the axis of Vzz holds 1.33 electrons, and the two across it 1.32 each on average. These counts move charge from anions to cations, so they compare only between sites with like neighbours, and to about 0.03 electron. In our tests an imbalance of under 0.2 electron followed the gradient poorly.", "At Y1, Y2 and Se, a coarser mesh of k-points may change the gradient by up to a quarter, or by 0.04 × 10²¹ V/m² where it is small."]}, "run_times": {"this_property": ["r²SCAN+rVV10 single point with electric field gradients, 2 runs (8 atoms, 800 eV cutoff): 40 s (864 k-points) and 75 s (1,920 k-points) on 16 vCPUs (AMD EPYC).", "r²SCAN+rVV10 single point (8 atoms, 384 k-points): 11 s on 16 vCPUs (AMD EPYC).", "Together these used 34 vCPU-minutes."]}}